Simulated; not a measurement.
{"material": "Zn(0001) on Ta-ended TaB₂(0001) (aluminium diboride structure)", "family": "metal films on borides", "design": {"metal": "Zn(0001)", "substrate": "TaB2(0001):Ta"}, "interface": "Zn(0001) on Ta-ended TaB₂(0001) (aluminium diboride structure)", "metal_structure": "hcp", "model": "A clean film on a clean face, at 0 K. It is strained to a common cell with at least six of its atoms to a layer, and never to a smaller one or a multiple of that, even where the two lattices match, so it usually meets the face at many different sites. The work of adhesion is the work to part them, or twice the metal's surface energy if that is less. The contact angle follows from it by the Young–Dupré equation.", "method": "r²SCAN+rVV10 with PAW at 450 eV, in the DFT code. The learned potential PET-MAD searched for the face's reconstruction and the film's placing, and DFT relaxed the lowest that it found, with the ceramic's lower half held and the film's outer layers rigid. There is no dipole correction. Each material's crystal and surface energy, and an insulator's band edges, were calculated once beforehand, and aren't among this design's timed runs.", "check_against_measurements": {"summary": "The work of adhesion was compared with published wetting, mostly read at second hand (Samsonov 1973, Passerone 2006 and 2007, and others). Nearly all is of liquid drops, whose works were divided by 0.78, the median ratio of the liquids' measured tensions to the calculated surface energies. On 18 pairs, changes were 1.21 J/m² off, against 1.36 for predicting none. All 18 were calculated to wet fully, though 13 were measured at over 90°, perhaps on oxidised faces. Each value is then twice the metal's surface energy, whatever the substrate. With one disputed pair, Cu on TiB₂, the method is no better than predicting no change. The height is unchecked. Those pairs are all on TiB₂, ZrB₂ and HfB₂, so the other borides are unchecked, as are films of Sb, Bi and compounds.", "properties": {"work of adhesion": {"bar": "missed, with an error in a change of 1.21 J/m² where at most 0.45 was allowed, and 55% of signs right where 80% were needed", "least_change_taken_as_resolved": "1.3 J/m²"}}}, "work_of_adhesion_J_per_m2": 1.15, "work_to_part_J_per_m2": 3.41, "work_to_part_before_sides_relax_J_per_m2": 3.99, "work_to_part_by_PET_MAD_J_per_m2": 2.8, "given_back_as_sides_relax_J_per_m2": {"film": 0.45, "ceramic": 0.13}, "contact_angle_degrees": 0, "metal_surface_energy_J_per_m2": 0.58, "ceramic_surface_energy_mean_of_both_faces_J_per_m2": 2.98, "first_layer_above_highest_ceramic_atom_angstrom": 2.04, "first_layer_to_nearest_ceramic_atom": {"Zn–B": {"least_angstrom": 3.79, "mean_angstrom": 3.9, "film_atoms": 13, "film_atoms_near_the_least": 12, "near_means_within_angstrom": 0.35}, "Zn–Ta": {"least_angstrom": 2.66, "mean_angstrom": 2.7, "film_atoms": 13, "film_atoms_near_the_least": 13, "near_means_within_angstrom": 0.35}}, "in_the_top_angstrom_of_a_cell_of_the_bare_face": "1 Ta", "area_angstrom2": 74.2, "film_principal_strains": [-0.0189, -0.0189], "angle_as_laid_between_film_shortest_in_plane_bond_and_face_shortest_repeat_degrees": 13.9, "k_mesh": [3, 3, 1], "structure_relaxed_by_PET_MAD": {"cell_angstrom": [[9.259, 0.0, 0.0], [-4.629, 8.018, 0.0], [0.0, 0.0, 28.907]], "elements": ["B", "B", "B", "B", "B", "B", "B", "B", "B", "B", "B", "B", "B", "B", "B", "B", "B", "B", "Ta", "Ta", "Ta", "Ta", "Ta", "Ta", "Ta", "Ta", "Ta", "B", "B", "B", "B", "B", "B", "B", "B", "B", "B", "B", "B", "B", "B", "B", "B", "B", "B", "Ta", "Ta", "Ta", "Ta", "Ta", "Ta", "Ta", "Ta", "Ta", "B", "B", "B", "B", "B", "B", "B", "B", "B", "B", "B", "B", "B", "B", "B", "B", "B", "B", "Ta", "Ta", "Ta", "Ta", "Ta", "Ta", "Ta", "Ta", "Ta", "Zn", "Zn", "Zn", "Zn", "Zn", "Zn", "Zn", "Zn", "Zn", "Zn", "Zn", "Zn", "Zn", "Zn", "Zn", "Zn", "Zn", "Zn", "Zn", "Zn", "Zn", "Zn", "Zn", "Zn", "Zn", "Zn", "Zn", "Zn", "Zn", "Zn", "Zn", "Zn", "Zn", "Zn", "Zn", "Zn", "Zn", "Zn", "Zn", "Zn", "Zn", "Zn", "Zn", "Zn", "Zn", "Zn", "Zn", "Zn", "Zn", "Zn", "Zn", "Zn"], "positions_angstrom": [[-0.0, 1.782, 5.5], [-1.544, 4.455, 5.5], [-3.087, 7.127, 5.5], [3.086, 1.782, 5.5], [1.543, 4.455, 5.5], [-0.0, 7.127, 5.5], [6.172, 1.782, 5.5], [4.629, 4.455, 5.5], [3.086, 7.127, 5.5], [1.544, 0.891, 5.5], [0.0, 3.563, 5.5], [-1.543, 6.236, 5.5], [4.63, 0.891, 5.5], [3.087, 3.563, 5.5], [1.544, 6.236, 5.5], [7.716, 0.891, 5.5], [6.173, 3.563, 5.5], [4.63, 6.236, 5.5], [-4.629, 8.018, 7.149], [-1.543, 2.673, 7.149], [-3.086, 5.345, 7.149], [-1.543, 8.018, 7.149], [1.543, 2.673, 7.149], [-0.0, 5.345, 7.149], [1.543, 8.018, 7.149], [4.629, 2.673, 7.149], [3.086, 5.345, 7.149], [0.0, 1.782, 8.772], [-1.543, 4.455, 8.772], [-3.086, 7.127, 8.772], [3.086, 1.782, 8.772], [1.543, 4.455, 8.772], [-0.0, 7.127, 8.772], [6.172, 1.782, 8.772], [4.629, 4.455, 8.772], [3.086, 7.127, 8.772], [1.543, 0.891, 8.772], [-0.0, 3.564, 8.772], [-1.543, 6.236, 8.772], [4.629, 0.891, 8.772], [3.086, 3.564, 8.772], [1.543, 6.236, 8.772], [7.716, 0.891, 8.772], [6.172, 3.564, 8.772], [4.629, 6.236, 8.772], [0.009, -0.015, 10.425], [-1.553, 2.687, 10.425], [-3.086, 5.346, 10.429], [3.08, -0.015, 10.426], [1.544, 2.673, 10.409], [-0.017, 5.347, 10.424], [6.173, 0.0, 10.413], [4.639, 2.688, 10.424], [3.104, 5.349, 10.425], [-0.004, 1.78, 12.041], [-1.564, 4.466, 12.134], [-3.084, 7.106, 12.135], [3.092, 1.782, 12.042], [1.543, 4.462, 12.041], [-0.01, 7.12, 12.076], [6.17, 1.796, 12.076], [4.649, 4.469, 12.135], [3.099, 7.125, 12.077], [1.546, 0.875, 12.07], [-0.016, 3.573, 12.069], [-1.561, 6.226, 12.136], [4.63, 0.895, 12.051], [3.101, 3.577, 12.071], [1.542, 6.239, 12.05], [7.716, 0.892, 12.05], [6.17, 3.588, 12.137], [4.65, 6.23, 12.137], [-0.013, 0.039, 13.647], [-1.53, 2.635, 13.632], [-3.083, 5.346, 13.879], [3.114, 0.032, 13.633], [1.543, 2.676, 13.516], [0.039, 5.34, 13.645], [6.172, 0.002, 13.554], [4.605, 2.645, 13.648], [3.046, 5.356, 13.633], [3.595, 12.125, 15.883], [4.91, 9.932, 15.756], [6.146, 12.168, 15.758], [6.168, 5.353, 16.751], [6.223, 7.75, 15.886], [7.464, 9.984, 15.758], [13.331, 4.198, 15.883], [8.306, 6.526, 15.935], [9.508, 8.73, 15.84], [10.752, 10.927, 15.943], [10.827, 6.548, 15.838], [2.802, 8.785, 15.832], [4.079, 6.617, 15.938], [3.619, 10.13, 18.052], [5.431, 8.318, 18.655], [6.149, 10.709, 18.031], [1.886, 11.883, 18.748], [7.265, 6.434, 18.743], [7.919, 8.82, 18.094], [8.576, 11.286, 18.674], [9.062, 4.504, 18.677], [9.72, 6.993, 18.372], [10.408, 9.47, 18.424], [11.534, 5.163, 18.09], [12.21, 7.637, 18.404], [4.673, 5.793, 18.731], [3.299, 11.537, 21.036], [5.08, 9.687, 21.036], [5.792, 12.154, 21.036], [6.148, 5.369, 21.036], [6.86, 7.836, 21.036], [7.572, 10.304, 21.036], [12.914, 4.752, 21.036], [8.641, 5.986, 21.036], [9.353, 8.453, 21.036], [10.065, 10.92, 21.036], [11.134, 6.603, 21.036], [2.587, 9.07, 21.036], [4.368, 7.22, 21.036], [3.655, 10.098, 23.407], [5.436, 8.248, 23.407], [6.148, 10.715, 23.407], [1.875, 11.948, 23.407], [7.216, 6.397, 23.407], [7.928, 8.864, 23.407], [8.641, 11.332, 23.407], [8.997, 4.547, 23.407], [9.709, 7.014, 23.407], [10.421, 9.481, 23.407], [11.49, 5.164, 23.407], [12.202, 7.631, 23.407], [4.724, 5.78, 23.407]]}, "structure_relaxed_by_DFT": {"cell_angstrom": [[9.259, 0.0, 0.0], [-4.629, 8.018, 0.0], [0.0, 0.0, 28.907]], "elements": ["B", "B", "B", "B", "B", "B", "B", "B", "B", "B", "B", "B", "B", "B", "B", "B", "B", "B", "Ta", "Ta", "Ta", "Ta", "Ta", "Ta", "Ta", "Ta", "Ta", "B", "B", "B", "B", "B", "B", "B", "B", "B", "B", "B", "B", "B", "B", "B", "B", "B", "B", "Ta", "Ta", "Ta", "Ta", "Ta", "Ta", "Ta", "Ta", "Ta", "B", "B", "B", "B", "B", "B", "B", "B", "B", "B", "B", "B", "B", "B", "B", "B", "B", "B", "Ta", "Ta", "Ta", "Ta", "Ta", "Ta", "Ta", "Ta", "Ta", "Zn", "Zn", "Zn", "Zn", "Zn", "Zn", "Zn", "Zn", "Zn", "Zn", "Zn", "Zn", "Zn", "Zn", "Zn", "Zn", "Zn", "Zn", "Zn", "Zn", "Zn", "Zn", "Zn", "Zn", "Zn", "Zn", "Zn", "Zn", "Zn", "Zn", "Zn", "Zn", "Zn", "Zn", "Zn", "Zn", "Zn", "Zn", "Zn", "Zn", "Zn", "Zn", "Zn", "Zn", "Zn", "Zn", "Zn", "Zn", "Zn", "Zn", "Zn", "Zn"], "positions_angstrom": [[-0.0, 1.782, 5.5], [-1.544, 4.455, 5.5], [-3.087, 7.127, 5.5], [3.086, 1.782, 5.5], [1.543, 4.455, 5.5], [-0.0, 7.127, 5.5], [6.172, 1.782, 5.5], [4.629, 4.455, 5.5], [3.086, 7.127, 5.5], [1.544, 0.891, 5.5], [0.0, 3.563, 5.5], [-1.543, 6.236, 5.5], [4.63, 0.891, 5.5], [3.087, 3.563, 5.5], [1.544, 6.236, 5.5], [7.716, 0.891, 5.5], [6.173, 3.563, 5.5], [4.63, 6.236, 5.5], [-4.629, 8.018, 7.149], [-1.543, 2.673, 7.149], [-3.086, 5.345, 7.149], [-1.543, 8.018, 7.149], [1.543, 2.673, 7.149], [0.0, 5.345, 7.149], [1.543, 8.018, 7.149], [4.629, 2.673, 7.149], [3.086, 5.345, 7.149], [0.0, 1.782, 8.772], [-1.543, 4.455, 8.772], [-3.086, 7.127, 8.772], [3.086, 1.782, 8.772], [1.543, 4.455, 8.772], [0.0, 7.127, 8.772], [6.172, 1.782, 8.772], [4.629, 4.455, 8.772], [3.086, 7.127, 8.772], [1.543, 0.891, 8.772], [0.0, 3.564, 8.772], [-1.543, 6.236, 8.772], [4.629, 0.891, 8.772], [3.086, 3.564, 8.772], [1.543, 6.236, 8.772], [7.716, 0.891, 8.772], [6.172, 3.564, 8.772], [4.629, 6.236, 8.772], [0.007, -0.007, 10.412], [-1.55, 2.679, 10.412], [-3.087, 5.346, 10.417], [3.084, -0.008, 10.412], [1.543, 2.673, 10.403], [-0.01, 5.343, 10.412], [6.172, 0.0, 10.401], [4.632, 2.682, 10.412], [3.094, 5.348, 10.412], [-0.002, 1.78, 12.047], [-1.566, 4.462, 12.117], [-3.082, 7.105, 12.117], [3.088, 1.782, 12.048], [1.542, 4.457, 12.047], [-0.011, 7.116, 12.069], [6.167, 1.796, 12.07], [4.646, 4.47, 12.118], [3.1, 7.125, 12.07], [1.548, 0.876, 12.069], [-0.017, 3.567, 12.069], [-1.562, 6.222, 12.12], [4.63, 0.894, 12.046], [3.096, 3.577, 12.07], [1.539, 6.236, 12.046], [7.717, 0.888, 12.046], [6.168, 3.587, 12.121], [4.65, 6.229, 12.121], [0.001, 0.039, 13.628], [-1.543, 2.625, 13.62], [-3.087, 5.346, 13.882], [3.126, 0.024, 13.62], [1.542, 2.673, 13.557], [0.031, 5.325, 13.627], [6.172, 0.0, 13.562], [4.595, 2.655, 13.629], [3.044, 5.369, 13.621], [3.546, 11.998, 15.858], [4.949, 9.853, 15.828], [6.054, 12.17, 15.827], [6.17, 5.349, 16.6], [6.352, 7.768, 15.859], [7.508, 10.056, 15.83], [13.243, 4.295, 15.861], [8.382, 6.414, 15.929], [9.464, 8.655, 15.849], [10.618, 10.917, 15.931], [10.915, 6.546, 15.849], [2.759, 8.857, 15.847], [4.14, 6.73, 15.931], [3.662, 10.087, 18.203], [5.434, 8.249, 18.359], [6.162, 10.698, 18.204], [1.914, 11.874, 18.531], [7.27, 6.431, 18.532], [7.943, 8.844, 18.215], [8.649, 11.292, 18.362], [9.036, 4.536, 18.367], [9.731, 7.005, 18.289], [10.44, 9.449, 18.341], [11.512, 5.148, 18.212], [12.205, 7.617, 18.321], [4.679, 5.771, 18.527], [3.314, 11.52, 20.766], [5.095, 9.67, 20.766], [5.807, 12.137, 20.766], [6.163, 5.352, 20.766], [6.875, 7.82, 20.766], [7.588, 10.287, 20.766], [12.929, 4.736, 20.766], [8.656, 5.969, 20.766], [9.368, 8.436, 20.766], [10.08, 10.904, 20.766], [11.149, 6.586, 20.766], [2.602, 9.053, 20.766], [4.383, 7.203, 20.766], [3.67, 10.081, 23.136], [5.451, 8.231, 23.136], [6.163, 10.698, 23.136], [1.89, 11.932, 23.136], [7.231, 6.381, 23.136], [7.944, 8.848, 23.136], [8.656, 11.315, 23.136], [9.012, 4.53, 23.136], [9.724, 6.997, 23.136], [10.436, 9.464, 23.136], [11.505, 5.147, 23.136], [12.217, 7.614, 23.136], [4.739, 5.764, 23.136]]}, "work_of_adhesion_is_capped": "The calculated work to part is larger than the metal's own work of cohesion, so the work of adhesion is the latter. The work to part is the interface's, and a margin of under about 0.1 J/m² doesn't settle which would break first.", "notes_on_the_results": {"warnings": ["The ceramic's top, from which the height is taken, is at its highest Ta, and 0.29 Å above the bare face's. Of the atoms in its outer 1 Å, 1 of 9 Ta has risen by 0.29 Å. The rest have kept their heights within 0.1 Å."]}, "run_times": ["search of a film's placings with PET-MAD (133 atoms): 101 s on 16 vCPUs (Intel Xeon).", "r²SCAN+rVV10 relaxation of a slab, 5 runs (52 to 133 atoms): 31 to 463 s each on 16 vCPUs (AMD EPYC, Intel Xeon)."]}